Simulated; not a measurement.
{"formula": "C10H11ClO2", "space_group": "P-1", "property": "electric field gradients and quadrupole couplings", "method": {"name": "r²SCAN+rVV10", "program": "dft", "known_error": "In our tests on 74 crystals, 83 quadrupole couplings of various elements lay typically 10% from the measured ones, and within 25% four times in five, though small ones can be far off."}, "notes": ["The gradients are for atoms at rest. Vzz is the tensor's principal value of largest size. A coupling is the size of eQVzz/h, for the isotope's tabulated quadrupole moment Q (Stone, IAEA, INDC(NDS)-0833, 2021). A site's number counts its element's sites in the structure's order.", "Our tests had no ²H. Where water or a CH₃, NH₃ or NH₄ group turns, a measured coupling is an average, and can be far smaller.", "The remaining notes are on the crystal's structure and ground state.", "In a crystal of molecules, the gap in r²SCAN+rVV10 was typically 35 to 45% narrower than by G₀W₀ in our tests."], "caution": "Some of these results are doubtful; see the notes after them.", "structure": {"cell": {"a": 7.472, "b": 7.736, "c": 8.67, "alpha": 109.2, "beta": 104.64, "gamma": 100.01}, "sites": [["C", "2i", 0.0007, 0.2263, 0.472], ["C", "2i", 0.0199, 0.7746, 0.8098], ["C", "2i", 0.0954, 0.8494, 0.7056], ["C", "2i", 0.1511, 0.3743, 0.265], ["C", "2i", 0.1711, 0.376, 0.5489], ["C", "2i", 0.2089, 0.3908, 0.8585], ["C", "2i", 0.2432, 0.4483, 0.4412], ["C", "2i", 0.2867, 0.9716, 0.0608], ["C", "2i", 0.2759, 0.466, 0.7375], ["C", "2i", 0.3598, 0.012, 0.2503], ["H", "2i", 0.0623, 0.8317, 0.4496], ["H", "2i", 0.1385, 0.4893, 0.9256], ["H", "2i", 0.2078, 0.4309, 0.183], ["H", "2i", 0.2277, 0.964, 0.76], ["H", "2i", 0.1084, 0.2487, 0.7965], ["H", "2i", 0.2521, 0.0404, 0.3122], ["H", "2i", 0.2773, 0.1055, 0.0462], ["H", "2i", 0.3355, 0.3933, 0.9566], ["H", "2i", 0.3737, 0.5656, 0.4996], ["H", "2i", 0.3835, 0.9124, -0.0034], ["H", "2i", 0.488, 0.1334, 0.3136], ["O", "2i", 0.1012, 0.8353, 0.9833], ["O", "2i", 0.4176, 0.6056, 0.7972], ["Cl", "2i", 0.4288, 0.813, 0.2874]], "relaxed_in": "r²SCAN+rVV10", "starting_structure": "a measured one from the Crystallography Open Database"}, "values": {"sites": {"C1": {"Vzz_1e21_V_per_m2": 3.36, "asymmetry": 0.06}, "C2": {"Vzz_1e21_V_per_m2": -3.77, "asymmetry": 0.04}, "C3": {"Vzz_1e21_V_per_m2": 1.86, "asymmetry": 0.3}, "C4": {"Vzz_1e21_V_per_m2": 2.33, "asymmetry": 0.34}, "C5": {"Vzz_1e21_V_per_m2": 1.92, "asymmetry": 0.34}, "C6": {"Vzz_1e21_V_per_m2": 0.64, "asymmetry": 0.83}, "C7": {"Vzz_1e21_V_per_m2": 3.6, "asymmetry": 0.06}, "C8": {"Vzz_1e21_V_per_m2": 4.31, "asymmetry": 0.23}, "C9": {"Vzz_1e21_V_per_m2": 5.06, "asymmetry": 0.17}, "C10": {"Vzz_1e21_V_per_m2": 4.79, "asymmetry": 0.2}, "H1": {"Vzz_1e21_V_per_m2": 2.89, "asymmetry": 0.06, "isotope": "2H", "quadrupole_coupling_size_MHz": 0.2, "highest_NQR_line_MHz": 0.153}, "H2": {"Vzz_1e21_V_per_m2": 2.77, "asymmetry": 0.04, "isotope": "2H", "quadrupole_coupling_size_MHz": 0.191, "highest_NQR_line_MHz": 0.145}, "H3": {"Vzz_1e21_V_per_m2": 2.89, "asymmetry": 0.07, "isotope": "2H", "quadrupole_coupling_size_MHz": 0.2, "highest_NQR_line_MHz": 0.153}, "H4": {"Vzz_1e21_V_per_m2": 2.9, "asymmetry": 0.08, "isotope": "2H", "quadrupole_coupling_size_MHz": 0.2, "highest_NQR_line_MHz": 0.154}, "H5": {"Vzz_1e21_V_per_m2": 2.87, "asymmetry": 0.04, "isotope": "2H", "quadrupole_coupling_size_MHz": 0.198, "highest_NQR_line_MHz": 0.151}, "H6": {"Vzz_1e21_V_per_m2": 2.75, "asymmetry": 0.06, "isotope": "2H", "quadrupole_coupling_size_MHz": 0.19, "highest_NQR_line_MHz": 0.145}, "H7": {"Vzz_1e21_V_per_m2": 2.61, "asymmetry": 0.05, "isotope": "2H", "quadrupole_coupling_size_MHz": 0.18, "highest_NQR_line_MHz": 0.137}, "H8": {"Vzz_1e21_V_per_m2": 2.67, "asymmetry": 0.04, "isotope": "2H", "quadrupole_coupling_size_MHz": 0.185, "highest_NQR_line_MHz": 0.14}, "H9": {"Vzz_1e21_V_per_m2": 2.89, "asymmetry": 0.02, "isotope": "2H", "quadrupole_coupling_size_MHz": 0.2, "highest_NQR_line_MHz": 0.151}, "H10": {"Vzz_1e21_V_per_m2": 2.62, "asymmetry": 0.07, "isotope": "2H", "quadrupole_coupling_size_MHz": 0.181, "highest_NQR_line_MHz": 0.139}, "H11": {"Vzz_1e21_V_per_m2": 2.74, "asymmetry": 0.04, "isotope": "2H", "quadrupole_coupling_size_MHz": 0.189, "highest_NQR_line_MHz": 0.144}, "O1": {"Vzz_1e21_V_per_m2": 16.7, "asymmetry": 0.68, "isotope": "17O", "quadrupole_coupling_size_MHz": 10.3, "highest_NQR_line_MHz": 2.87}, "O2": {"Vzz_1e21_V_per_m2": -17.3, "asymmetry": 0.16, "isotope": "17O", "quadrupole_coupling_size_MHz": 10.7, "highest_NQR_line_MHz": 3.2}, "Cl": {"Vzz_1e21_V_per_m2": 34.7, "asymmetry": 0.03, "Vzz_axis": "towards a neighbouring C", "isotope": "35Cl", "quadrupole_coupling_size_MHz": 68.5, "highest_NQR_line_MHz": 34.3}}}, "ground_state": {"method": "r²SCAN+rVV10", "program": "dft", "energy_above_hull_meV_per_atom": 192, "magnetic_order": "none"}, "notes_on_the_results": {"notes": ["By Löwdin's projections, Cl's p orbital along the axis of Vzz holds 1.30 electrons, and the two across it 1.97 each on average. These counts move charge from anions to cations, so they compare only between sites with like neighbours, and to about 0.03 electron. In our tests such counts followed large changes of a gradient, but not always those of about 10%.", "Where the asymmetry is near 1, Vzz's sign and axis say little.", "The remaining notes are on the crystal's structure and ground state.", "Its volume ends 10% smaller than in the measured structure from which it began. The calculation leaves out thermal and zero-point expansion."]}, "run_times": {"this_property": ["r²SCAN+rVV10 single point with electric field gradients (48 atoms, 100 k-points): 19 s on 16 vCPUs (AMD EPYC).", "r²SCAN+rVV10 single point (48 atoms, 100 k-points): 28 s on 16 vCPUs (AMD EPYC).", "Together these used 13 vCPU-minutes."]}}